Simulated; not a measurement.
{"series": "ZrI* + H* → Zr* + HI*, on the clean faces of conductors", "what_changes": "the face", "about": "These values are gathered from the members' own records, and the series may have further members that aren't given here. A pair of members is compared in the methods that have both. The methods disagree on it if two put it in opposite orders, each by more than any stated margin, and it's otherwise too close to tell if one is within that margin. Signs are counted likewise. A percentage is null where the mean size is within the margin. Agreement between methods doesn't show that they're right.", "quantities": [{"quantity": "the reaction's energy, in eV", "methods_and_checks": ["Plane-wave PAW DFT. rev-vdW-DF2 made the structures and vibrations, from starts that learned potentials proposed, and r²SCAN+rVV10, optB88-vdW and RPBE are single points on those structures. optB88-vdW is close kin to rev-vdW-DF2, so their agreement shows little, and RPBE has no dispersion, so it binds large fragments too weakly. A star marks what is adsorbed. Each fragment is alone in its cell on a clean face, where a film that grows is crowded and rough. Energies are electronic, with no zero-point energy unless they say so. Against 9 binding energies of H, O and small molecules on Ru, Rh and Ir, derived from measurements, the mean absolute error was 0.33 eV (29% of the mean size) in rev-vdW-DF2, 0.49 (43%) in r²SCAN+rVV10, 0.33 (29%) in optB88-vdW and 0.29 (25%) in RPBE. In rev-vdW-DF2, all of them were too strong. RPBE's error is mostly that of NH₃ and two alkanes, which it binds too weakly or not at all. In rev-vdW-DF2, 7 differences between them of over 0.2 eV (0.61 on average) were 25% off, and 100% had the right sign. So rev-vdW-DF2 missed our pass mark (0.2 eV and 25%, with differences under 50% off and 85% right in sign). Trends between faces are barely tested. No measured case had a halogen, a precursor or a large ligand, or was on Mo or a compound. In all 26 whole reactions that were checked against tabulated enthalpies (of metal halides, carbonyls and RuO₄), all four methods put the way from the gaseous precursor to the film too far uphill, by a mean 1.6 to 1.9 eV a molecule (47% to 57% of the mean size). Their spread doesn't show this error, and how it's shared among the steps is unknown."], "members": [{"member": "D0₂₃-ZrAl₃(110)", "rev-vdW-DF2": 2.49, "r²SCAN+rVV10": 2.68, "optB88-vdW": 2.56, "RPBE": 2.51}, {"member": "ZrSi₂(021)", "rev-vdW-DF2": 2.39, "r²SCAN+rVV10": 2.64, "optB88-vdW": 2.45, "RPBE": 2.52}]}, {"quantity": "the barrier, as the rise from the reactants to the highest of them, the top and the products, in eV"}]}